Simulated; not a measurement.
{"formula": "TaNiIrZn", "space_group": "F-43m", "property": "magnetic ground state among collinear orders", "method": {"name": "r²SCAN", "program": "dft", "known_error": "On metals of V to Ni other than oxides and halides in our tests, it told rightly whether a magnet has a net moment or is an antiferromagnet in 82 of 96, made strong magnets' net moments 14% too large on average, and gave moments to 13 of 22 that have no magnetic order. Its competing phases and elements may have used any of our builds. Put on one zero, their energies agreed within 0.13 meV per atom in nine of ten, but about one magnetic run in fifty ended in another state."}, "notes": ["The moments are spins alone, and a site's is that within a sphere whose radius is about 0.4 of its atom's shortest bond.", "The values with spin–orbit coupling rest on a further run, with no atom moved and the spins started along c. All the others leave it out.", "Plain r²SCAN's moments in the antiferromagnetic metals that we tested were about right where the measured ones are large, but 1 to 2 μB too high where those are about 2 μB or less. Plain r²SCAN also gives moments, small or large, to many metals that have no magnetic order."], "caution": "Some of these results are doubtful; see the notes after them.", "values": {"magnetic_order": "antiferromagnetic", "kind_of_order_is_decided_in_this_method": true, "net_moment_μB_per_formula_unit": 0.0, "site_moments_μB": {"Ta": [0.04, -0.04], "Ni": [0.68, -0.68]}, "with_spin_orbit": {"sizes_of_spin_moments_μB": {"Ni": 0.67}}, "without_it_on_the_same_k_points": {"sizes_of_spin_moments_μB": {"Ni": 0.67}}, "list_of_orders": [{"order": "the ground state's order (spins opposed in half of the Ni–Ni pairs at 4.30 Å)", "energy_meV_per_magnetic_atom": -48}, {"order": "no moments", "energy_meV_per_magnetic_atom": 0}]}, "structure": {"cell": {"a": 6.086}, "sites": [["Ta", "4a", 0, 0, 0], ["Ni", "4c", 0.25, 0.25, 0.25], ["Ir", "4d", 0.75, 0.75, 0.75], ["Zn", "4b", 0.5, 0.5, 0.5]], "relaxed_in": "r²SCAN", "starting_structure": "a calculated one from the Alexandria database"}, "ground_state": {"method": "r²SCAN", "program": "dft", "energy_above_hull_meV_per_atom": 53}, "notes_on_the_results": {"notes": ["By their coarse meshes of k-points, the list's energies can be several meV off.", "Spins are opposed in half of the Ni–Ni pairs at 4.30 Å and in all at 6.09 Å. The spins form alternating (111) layers, 3.5 Å apart.", "This is the lowest state found from nine collinear starts. The list's distances and energies, per Ni, are from rougher runs with fewer k-points, on the structure relaxed from parallel spins. With the full k-points, and relaxed only where that promised a gain, this state lies 46 meV per Ni below the state without moments. Relaxing this order promised next to no gain, so its structure is the one to which the parallel start relaxed."]}}